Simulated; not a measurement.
{"formula": "Cs3Rb3ZnF8", "space_group": "R-3m", "property": "relaxed structure and formation energy", "method": {"name": "r²SCAN", "program": "dft", "known_error": "On oxides and halides in our tests, it missed measured formation enthalpies by 0.07 eV per atom and volumes by 1% on average. Its competing phases and elements may have used any of our builds. Put on one zero, their energies agreed within 0.13 meV per atom in nine of ten, but about one magnetic run in fifty ended in another state."}, "notes": ["A learned potential took the relaxation's first steps, and DFT finished it. No distortion of lower symmetry was looked for, except any that an order of spins or orbitals brings, so the crystal may be unstable against one.", "The hull is built from a list of measured and predicted phases of these elements, in the same method. Most of those were relaxed by a learned potential and then loosely by DFT, which in a few left the potential's cell as it was.", "A label such as F1 counts that element's sites, in the structure's order.", "The formation energy is relative to bcc Cs, bcc Rb, hcp Zn and F₂ molecules.", "Our list of phases has no other structure of this formula, so none was compared.", "The gap of a halide in r²SCAN is typically 25 to 35% too narrow, by our tests."], "structure": {"cell": {"a": 7.873, "c": 20.001}, "sites": [["Cs", "9d", 0.5, 0, 0.5], ["Rb", "9e", 0.5, 0, 0], ["Zn", "3a", 0, 0, 0], ["F", "6c", 0, 0, 0.2568], ["F", "18h", 0.1264, 0.8736, 0.0594]], "relaxed_in": "r²SCAN", "before_relaxation": {"source": "a calculated one from the Alexandria database", "space_group": "R-3m", "cell": {"a": 7.996, "c": 20.271}, "sites": [["Cs", "9d", 0.5, 0, 0.5], ["Rb", "9e", 0.5, 0, 0], ["Zn", "3a", 0, 0, 0], ["F", "6c", 0, 0, 0.2562], ["F", "18h", 0.1273, 0.8727, 0.0601]]}}, "values": {"formation_energy_eV_per_atom": -2.803, "energy_above_hull_meV_per_atom": 55, "cohesive_energy_eV_per_atom": 3.66, "band_gap_eV": 4.53, "gap_is_direct": false, "least_direct_gap_eV": 4.6, "density_g_per_cm3": 4.05, "volume_Å3_per_atom": 23.86, "magnetic_order": "none", "dimensions_of_bonding": 3, "is_polar": false, "nearest_neighbours_Å": {"Zn–F": 2.09, "Rb–F": 2.74, "Cs–F": 2.9}, "neighbours": {"Cs": "6 F (2 at 2.90 and 4 at 2.97 Å)", "Rb": "6 F (2 at 2.74 and 4 at 2.85 Å)", "Zn": "6 F at 2.09 Å [ZnF₆ octahedron]", "F1": "3 Rb at 2.74 Å and 3 Cs at 2.90 Å", "F2": "1 Zn at 2.09 Å, 2 Rb at 2.85 Å and 2 Cs at 2.97 Å"}, "shortest_distances_of_other_pairs_Å": {"Cs–Cs": 3.94, "Rb–Rb": 3.94, "Rb–Zn": 3.94}, "lowest_mixture_of_other_formulas": [{"formula": "Rb2ZnF4", "space_group": "I4/mmm", "share_of_atoms": 0.467, "formation_energy_eV_per_atom": -2.856, "structure_is_from": "the Materials Project"}, {"formula": "CsF", "space_group": "Fm-3m", "share_of_atoms": 0.4, "formation_energy_eV_per_atom": -2.856, "structure_is_from": "the Materials Project"}, {"formula": "RbF", "space_group": "Fm-3m", "share_of_atoms": 0.133, "formation_energy_eV_per_atom": -2.87, "structure_is_from": "the Materials Project"}], "energy_above_that_mixture_meV_per_atom": 55}, "notes_on_the_results": {"notes": ["No moments survive from a start with parallel spins.", "The band gap is indirect, from the zone-boundary point k = (0, 0.5, 1) to Γ. The least direct gap lies at Γ. Here k is in the reciprocal axes of the conventional cell."]}, "run_times": {"relaxation_and_ground_state": ["The learned potential PET-MAD, first guess at the structure, which DFT may not use (15 atoms): 17 s on 4 vCPUs (AMD EPYC).", "r²SCAN single point, 2 runs (15 atoms): 17 s (3×3×3 k-mesh, spin-polarised) and 22 s (5×5×5 k-mesh) on 4 vCPUs (Intel Xeon).", "r²SCAN relaxation (15 atoms, 3×3×3 k-mesh, 4 steps): 18 s on 4 vCPUs (Intel Xeon).", "r²SCAN single point with band energies, 2 runs (15 atoms, 3×3×3 k-mesh): 21 s (bands at 33 k-points) and 25 s (bands at 39 k-points) on 4 vCPUs (Intel Xeon).", "Together these used 8.0 vCPU-minutes."]}}